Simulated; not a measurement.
{"series": "N2H4* → 2 NH2*, on the clean faces of conductors", "what_changes": "the face", "about": "These values are gathered from the members' own records, and the series may have further members that aren't given here. A pair of members is compared in the methods that have both. The methods disagree on it if two put it in opposite orders, each by more than any stated margin, and it's otherwise too close to tell if one is within that margin. Signs are counted likewise. A percentage is null where the mean size is within the margin. Agreement between methods doesn't show that they're right.", "quantities": [{"quantity": "the reaction's energy, in eV", "methods_and_checks": ["Plane-wave PAW DFT. rev-vdW-DF2 made the structures and vibrations, from starts that learned potentials proposed, and r²SCAN+rVV10, optB88-vdW and RPBE are single points on those structures. optB88-vdW is close kin to rev-vdW-DF2, so their agreement shows little, and RPBE has no dispersion, so it binds large fragments too weakly. A star marks what is adsorbed. Each fragment is alone in its cell on a clean face, where a film that grows is crowded and rough. Energies are electronic, with no zero-point energy unless they say so. Against 9 binding energies of H, O and small molecules on Ru, Rh and Ir, derived from measurements, the mean absolute error was 0.33 eV (29% of the mean size) in rev-vdW-DF2, 0.49 (43%) in r²SCAN+rVV10, 0.33 (29%) in optB88-vdW and 0.29 (25%) in RPBE. In rev-vdW-DF2, all of them were too strong. RPBE's error is mostly that of NH₃ and two alkanes, which it binds too weakly or not at all. In rev-vdW-DF2, 7 differences between them of over 0.2 eV (0.61 on average) were 25% off, and 100% had the right sign. So rev-vdW-DF2 missed our pass mark (0.2 eV and 25%, with differences under 50% off and 85% right in sign). Trends between faces are barely tested. No measured case had a halogen, a precursor or a large ligand, or was on Mo or a compound."], "members": [{"member": "Cu(111)", "rev-vdW-DF2": -0.95, "r²SCAN+rVV10": -1.27, "optB88-vdW": -0.95, "RPBE": -0.66}, {"member": "HfN(100)", "rev-vdW-DF2": -2.72, "r²SCAN+rVV10": -3.13, "optB88-vdW": -2.89, "RPBE": -2.78}, {"member": "Ir(100)", "rev-vdW-DF2": -2.11, "r²SCAN+rVV10": -2.27, "optB88-vdW": -2.13, "RPBE": -2.05}, {"member": "Ir(111)", "rev-vdW-DF2": -1.17, "r²SCAN+rVV10": -1.27, "optB88-vdW": -1.18, "RPBE": -1.12}, {"member": "Ir(211)", "rev-vdW-DF2": -2.42, "r²SCAN+rVV10": -2.56, "optB88-vdW": -2.44, "RPBE": -2.45}, {"member": "Mo(110)", "rev-vdW-DF2": -2.65, "r²SCAN+rVV10": -2.78, "optB88-vdW": -2.7, "RPBE": -2.57}, {"member": "Mo(111)", "rev-vdW-DF2": -2.86, "r²SCAN+rVV10": -3.1, "optB88-vdW": -2.92, "RPBE": -2.84}, {"member": "Mo(321)", "rev-vdW-DF2": -3.47, "r²SCAN+rVV10": -3.73, "optB88-vdW": -3.52, "RPBE": -3.5}, {"member": "Ni(111)", "rev-vdW-DF2": -1.44, "r²SCAN+rVV10": -1.59, "optB88-vdW": -1.46, "RPBE": -1.36}, {"member": "Pt(111)", "rev-vdW-DF2": -0.7, "r²SCAN+rVV10": -0.93, "optB88-vdW": -0.64, "RPBE": -0.38}, {"member": "Rh(100)", "rev-vdW-DF2": -1.85, "r²SCAN+rVV10": -2.01, "optB88-vdW": -1.88, "RPBE": -1.78}, {"member": "Rh(111)", "rev-vdW-DF2": -1.3, "r²SCAN+rVV10": -1.44, "optB88-vdW": -1.33, "RPBE": -1.26}, {"member": "Rh(211)", "rev-vdW-DF2": -2.1, "r²SCAN+rVV10": -2.23, "optB88-vdW": -2.12, "RPBE": -2.12}, {"member": "Ru(0001)", "rev-vdW-DF2": -1.65, "r²SCAN+rVV10": -1.76, "optB88-vdW": -1.67, "RPBE": -1.59}, {"member": "Ru(10-11)", "rev-vdW-DF2": -2.09, "r²SCAN+rVV10": -2.21, "optB88-vdW": -2.13, "RPBE": -2.0}, {"member": "Ru(10-15)", "rev-vdW-DF2": -2.42, "r²SCAN+rVV10": -2.54, "optB88-vdW": -2.46, "RPBE": -2.49}, {"member": "TiN(100)", "rev-vdW-DF2": -1.46, "r²SCAN+rVV10": -1.8, "optB88-vdW": -1.63, "RPBE": -1.76}, {"member": "W(110)", "rev-vdW-DF2": -2.76, "r²SCAN+rVV10": -2.91, "optB88-vdW": -2.8, "RPBE": -2.68}, {"member": "β-Mo₂N(001)", "rev-vdW-DF2": -2.21, "r²SCAN+rVV10": -2.37, "optB88-vdW": -2.28, "RPBE": -2.16}, {"member": "ε-TaN(10-11)", "rev-vdW-DF2": -3.77, "r²SCAN+rVV10": -4.01, "optB88-vdW": -3.88, "RPBE": -3.75}], "agreement": {"margin": 0.05, "all methods but RPBE": {"on_each_member's_sign": {"agree": 20, "disagree": 0}, "on_each_pair's_order": {"agree": 181, "disagree": 0, "too_close_to_tell": 9}}, "all methods": {"on_each_member's_sign": {"agree": 20, "disagree": 0}, "on_each_pair's_order": {"agree": 179, "disagree": 1, "too_close_to_tell": 10}}, "r²SCAN+rVV10 against rev-vdW-DF2": {"on_each_member's_sign": {"agree": 20, "disagree": 0}, "on_each_pair's_order": {"agree": 181, "disagree": 0, "too_close_to_tell": 9}, "mean_difference": -0.191, "mean_absolute_difference_as_percent_of_the_mean_size": 9.0, "mean_absolute_difference_in_changes_between_members_as_percent_of_their_mean_size": 9.8}, "optB88-vdW against rev-vdW-DF2": {"on_each_member's_sign": {"agree": 20, "disagree": 0}, "on_each_pair's_order": {"agree": 182, "disagree": 0, "too_close_to_tell": 8}, "mean_difference": -0.0455, "mean_absolute_difference_as_percent_of_the_mean_size": 2.4, "mean_absolute_difference_in_changes_between_members_as_percent_of_their_mean_size": 5.9}, "RPBE against rev-vdW-DF2": {"on_each_member's_sign": {"agree": 20, "disagree": 0}, "on_each_pair's_order": {"agree": 181, "disagree": 1, "too_close_to_tell": 8}, "mean_difference": 0.04, "mean_absolute_difference_as_percent_of_the_mean_size": 4.3, "mean_absolute_difference_in_changes_between_members_as_percent_of_their_mean_size": 13.6}}}, {"quantity": "the barrier, as the rise from the reactants to the highest of them, the top and the products, in eV", "methods_and_checks": ["Plane-wave PAW DFT. rev-vdW-DF2 made the structures and vibrations, from starts that learned potentials proposed, and r²SCAN+rVV10, optB88-vdW and RPBE are single points on those structures. optB88-vdW is close kin to rev-vdW-DF2, so their agreement shows little, and RPBE has no dispersion, so it binds large fragments too weakly. A star marks what is adsorbed. Each fragment is alone in its cell on a clean face, where a film that grows is crowded and rough. Energies are electronic, with no zero-point energy unless they say so. Against 15 barriers of small molecules on Ru, Rh, Ir and NiAl, derived from measurements (three are those of functionals that match molecular beams, one of them RPBE), the mean absolute error was 0.41 eV (46% of the mean size) in rev-vdW-DF2, 0.50 (55%) in r²SCAN+rVV10, 0.35 (39%) in optB88-vdW and 0.16 (18%) in RPBE. On average rev-vdW-DF2 put the 7 from the gas 0.56 eV (77%) too low, the 5 splittings on the surface 0.29 eV (31%) too low and the 3 recombinations 0.28 eV (22%) too high. In rev-vdW-DF2, 29 differences between them of over 0.2 eV (0.87 on average) were 58% off, and 86% had the right sign. So rev-vdW-DF2 missed our pass mark (0.2 eV and 25%, with differences under 50% off and 85% right in sign). RPBE met it. Trends between faces are barely tested. No measured case had a halogen, a precursor or a large ligand, or was on Mo or a silicide."], "members": [{"member": "Cu(111)", "rev-vdW-DF2": 0.82, "r²SCAN+rVV10": 0.75, "optB88-vdW": 0.78, "RPBE": 0.98}, {"member": "HfN(100)", "rev-vdW-DF2": 0.23, "r²SCAN+rVV10": 0.28, "optB88-vdW": 0.19, "RPBE": 0.22}, {"member": "Ir(100)", "rev-vdW-DF2": 0.26, "r²SCAN+rVV10": 0.35, "optB88-vdW": 0.22, "RPBE": 0.23}, {"member": "Ir(111)", "rev-vdW-DF2": 0.23, "r²SCAN+rVV10": 0.32, "optB88-vdW": 0.18, "RPBE": 0.2}, {"member": "Ir(211)", "rev-vdW-DF2": 0.19, "r²SCAN+rVV10": 0.28, "optB88-vdW": 0.16, "RPBE": 0.14}, {"member": "Mo(110)", "rev-vdW-DF2": 0.28, "r²SCAN+rVV10": 0.39, "optB88-vdW": 0.24, "RPBE": 0.27}, {"member": "Mo(111)", "rev-vdW-DF2": 0.26, "r²SCAN+rVV10": 0.33, "optB88-vdW": 0.22, "RPBE": 0.28}, {"member": "Mo(321)", "rev-vdW-DF2": 0.15, "r²SCAN+rVV10": 0.21, "optB88-vdW": 0.12, "RPBE": 0.12}, {"member": "Ni(111)", "rev-vdW-DF2": 0.54, "r²SCAN+rVV10": 0.63, "optB88-vdW": 0.48, "RPBE": 0.51}, {"member": "Pt(111)", "note": "On the lowest proposed path DFT couldn't converge this step's saddle, so the barrier is only an estimate, which may be too high or too low.", "rev-vdW-DF2": 0.58, "r²SCAN+rVV10": 0.61, "optB88-vdW": 0.59, "RPBE": 0.77}, {"member": "Rh(100)", "rev-vdW-DF2": 0.42, "r²SCAN+rVV10": 0.52, "optB88-vdW": 0.37, "RPBE": 0.36}, {"member": "Rh(111)", "rev-vdW-DF2": 0.39, "r²SCAN+rVV10": 0.49, "optB88-vdW": 0.33, "RPBE": 0.33}, {"member": "Rh(211)", "rev-vdW-DF2": 0.36, "r²SCAN+rVV10": 0.46, "optB88-vdW": 0.32, "RPBE": 0.26}, {"member": "Ru(0001)", "rev-vdW-DF2": 0.31, "r²SCAN+rVV10": 0.4, "optB88-vdW": 0.26, "RPBE": 0.29}, {"member": "Ru(10-11)", "rev-vdW-DF2": 0.37, "r²SCAN+rVV10": 0.44, "optB88-vdW": 0.34, "RPBE": 0.43}, {"member": "Ru(10-15)", "rev-vdW-DF2": 0.3, "r²SCAN+rVV10": 0.39, "optB88-vdW": 0.26, "RPBE": 0.27}, {"member": "TiN(100)", "rev-vdW-DF2": 0.41, "r²SCAN+rVV10": 0.47, "optB88-vdW": 0.35, "RPBE": 0.4}, {"member": "W(110)", "rev-vdW-DF2": 0.25, "r²SCAN+rVV10": 0.36, "optB88-vdW": 0.21, "RPBE": 0.26}, {"member": "β-Mo₂N(001)", "rev-vdW-DF2": 0.25, "r²SCAN+rVV10": 0.31, "optB88-vdW": 0.21, "RPBE": 0.24}, {"member": "ε-TaN(10-11)", "rev-vdW-DF2": 0.27, "r²SCAN+rVV10": 0.33, "optB88-vdW": 0.24, "RPBE": 0.28}], "agreement": {"margin": 0.05, "all methods but RPBE": {"on_each_member's_sign": {"agree": 20, "disagree": 0}, "on_each_pair's_order": {"agree": 127, "disagree": 0, "too_close_to_tell": 63}}, "all methods": {"on_each_member's_sign": {"agree": 20, "disagree": 0}, "on_each_pair's_order": {"agree": 115, "disagree": 1, "too_close_to_tell": 74}}, "r²SCAN+rVV10 against rev-vdW-DF2": {"on_each_member's_sign": {"agree": 20, "disagree": 0}, "on_each_pair's_order": {"agree": 130, "disagree": 0, "too_close_to_tell": 60}, "mean_difference": 0.0725, "mean_absolute_difference_as_percent_of_the_mean_size": 23.1, "mean_absolute_difference_in_changes_between_members_as_percent_of_their_mean_size": 23.1}, "optB88-vdW against rev-vdW-DF2": {"on_each_member's_sign": {"agree": 20, "disagree": 0}, "on_each_pair's_order": {"agree": 132, "disagree": 0, "too_close_to_tell": 58}, "mean_difference": -0.04, "mean_absolute_difference_as_percent_of_the_mean_size": 11.9, "mean_absolute_difference_in_changes_between_members_as_percent_of_their_mean_size": 9.3}, "RPBE against rev-vdW-DF2": {"on_each_member's_sign": {"agree": 20, "disagree": 0}, "on_each_pair's_order": {"agree": 123, "disagree": 0, "too_close_to_tell": 67}, "mean_difference": -0.0015, "mean_absolute_difference_as_percent_of_the_mean_size": 13.5, "mean_absolute_difference_in_changes_between_members_as_percent_of_their_mean_size": 42.3}}}]}